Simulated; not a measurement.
{"formula": "ZnFe2V3O11", "space_group": "P-1", "property": "altermagnetism and spin splitting", "method": {"name": "r²SCAN+U (U = 2.5 eV on Fe and 1 eV on V)", "program": "dft", "known_error": "Its classing of a given order agreed with a second analysis for all 137 antiferromagnets in our tests, so it is as sure as the calculated order and structure."}, "notes": ["The remaining notes are on the crystal's structure and ground state.", "In our tests on oxides, the gap in r²SCAN with a U missed measured ones by 0.5 eV on average, and was about as often too wide as too narrow.", "r²SCAN+U can choose the wrong magnetic order, or give one to a crystal that really has none."], "values": {"is_altermagnet": false, "largest_spin_moment_within_a_sphere_μB": 3.86}, "structure": {"cell": {"a": 6.421, "b": 6.813, "c": 10.145, "alpha": 96.71, "beta": 103.4, "gamma": 101.2}, "sites": [["Zn", "2i", 0.198, 0.1742, 0.0104], ["Fe", "2i", 0.2608, 0.5086, 0.2735], ["Fe", "2i", 0.3249, 0.1212, 0.661], ["V", "2i", 0.1745, 0.9931, 0.3009], ["V", "2i", 0.1902, 0.5741, 0.6254], ["V", "2i", 0.2409, 0.6748, 0.9684], ["O", "2i", 0.1079, 0.1206, 0.7647], ["O", "2i", 0.1106, 0.5686, 0.7952], ["O", "2i", 0.1235, 0.8668, 0.0219], ["O", "2i", 0.1263, 0.5151, 0.4351], ["O", "2i", 0.2066, 0.0783, 0.4687], ["O", "2i", 0.2268, 0.4863, 0.0671], ["O", "2i", 0.2384, 0.1992, 0.2305], ["O", "2i", 0.3049, 0.8192, 0.652], ["O", "2i", 0.3571, 0.8306, 0.2925], ["O", "2i", 0.3838, 0.4302, 0.664], ["O", "2i", 0.4989, 0.2167, 0.0111]], "relaxed_in": "r²SCAN+U (U = 2.5 eV on Fe and 1 eV on V)", "starting_structure": "a calculated one from the Materials Project"}, "ground_state": {"method": "r²SCAN+U", "program": "dft", "energy_above_hull_meV_per_atom": 18, "magnetic_order": "antiferromagnetic"}, "notes_on_the_results": {"notes": ["In the calculated order, spins are parallel out to 3.17 Å, and opposed in all of the Fe2–Fe2 pairs at 4.53 Å and in all at 4.70 Å. An element's sites are numbered as they come in the structure. The real crystal's pattern can be another.", "It isn't an altermagnet, since an inversion takes one spin's atoms to the other's, which makes the two spins' bands the same at every k-point. None of the orders that were searched is one."]}}